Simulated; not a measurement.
{"formula": "Sc6Ni2In", "space_group": "Immm", "property": "optical response and colour of a metal", "method": {"name": "r²SCAN", "program": "dft", "known_error": "In our tests on 21 metals, its reflectance near 633 nm missed the measured one by 4 percentage points in the median, but by 19 to 28 in copper, TiN and AuAl₂, and in an earlier test by 38 in VN."}, "notes": ["The spectrum is that of independent particles, without local fields or spin–orbit coupling. The free electrons' damping isn't calculated, but taken as 0.1 eV. The transitions between bands are smeared by 0.1 eV, and their lifetimes, which would smooth peaks and dips, are left out.", "A reflectance is a flat surface's at normal incidence, and the colour is that of its mirror reflection in daylight. They and ε are means over polarisations. The film is free-standing and has that mean ε, and the sunlight is AM1.5G. The sphere is far smaller than the wavelength, and a value for a range is a mean over photon energy.", "The lowest plasmon is taken as the first energy at which ε₁ rises through zero with an ε₂ under 2, or under 5 if that zero is sharp. The strongest peak of energy loss can lie far higher. Over 8 eV ε₁ often grazes zero, so the plasmon can be many eV wide, and another zero could have counted. Its energy hasn't been tested against measurement."], "structure": {"cell": {"a": 8.82, "b": 8.947, "c": 9.347}, "sites": [["Sc", "8l", 0, 0.2862, 0.2324], ["Sc", "8m", 0.2018, 0, 0.1764], ["Sc", "8n", 0.2912, 0.3129, 0], ["Ni", "4g", 0, 0.1436, 0], ["Ni", "4i", 0, 0, 0.3719], ["In", "2b", 0, 0.5, 0.5], ["In", "2d", 0.5, 0, 0.5]], "relaxed_in": "r²SCAN", "starting_structure": "a calculated one from the Alexandria database"}, "values": {"unscreened_plasma_energy_of_free_electrons_eV": 1.44, "least_unscreened_plasma_energy_over_polarisations_eV": 1.29, "polarisation_of_plasmon_and_onset": "along a", "lowest_plasmon_eV": 13.23, "interband_onset_eV": null, "reflectance_percent": {"450 nm": 49, "550 nm": 51, "633 nm": 54, "650 nm": 55}, "permittivity_at_633_nm": {"ε1": -2.6, "ε2": 17}, "interband_ε2": {"0.5 eV": 48, "0.75 eV": 39, "1 eV": 41, "1.25 eV": 35, "1.5 eV": 26, "2 eV": 17, "3 eV": 12, "5 eV": 6.3}, "plasmonic_quality_−ε1/ε2_at_633_nm": 0.15, "colour_CIELAB": {"L*": 77, "a*": 2, "b*": 3, "C*": 4}, "sunlight_absorbed_by_an_opaque_piece_percent": 44, "daylight_through_a_10_nm_film_percent": 30, "width_of_hyperbolic_range_eV": 0.0, "absorption_of_a_small_sphere_in_water_um2_per_um3": {"400 to 700 nm": 18, "700 to 1350 nm": 5.0}, "mean_interband_ε2_from_800_to_2500_nm": 37}, "ground_state": {"method": "r²SCAN", "program": "dft", "energy_above_hull_meV_per_atom": 3, "magnetic_order": "none"}, "notes_on_the_results": {"notes": ["The free electrons' plasma energy is 1.44 eV (1.6 along a, 1.4 along b and 1.3 along c). The plasmon is given for light polarised along a, where the crystal conducts best. That polarisation's ε₁ first rises through zero at 0.65 eV, but with an ε₂ of 34 that is too damped to count as a plasmon. The lowest zero that is sharp, or has little loss, is the plasmon at 13.23 eV.", "For light polarised along a, the ε₂ of the transitions between bands is already over 1 at 0.3 eV, the lowest energy that is looked at, so no onset is given. A clear window, in which it stays under 1 just above the plasmon, is looked for only where the plasmon lies under 5 eV.", "At 633 nm, depending on the polarisation, it reflects 50% along a, 54% along b and 58% along c, a contrast of 9 points by the unrounded values.", "The absorption of a small sphere of it in water has no strong, clear peak between 0.5 and 5 eV, but rises to 71 μm² per μm³ by 5 eV. The sphere's plasmon needs ε₁ near −3.5 and a small ε₂.", "From 2.05 eV to 3.15 eV, ε₁ is negative for one polarisation and positive for another, and that is the widest of several such stretches. But to count as hyperbolic it has to be larger in size than ε₂ in both, and no such range is 0.05 eV wide. Within that stretch it comes nearest at 2.40 eV, where ε is 2.1 + 13i along a, 0.13 + 14i along b and −4.3 + 13i along c."]}, "run_times": {"this_property": ["r²SCAN single point with independent-particle optics (18 atoms, 192 k-points, 48-point k-mesh for the optics, 302 bands, k·p interpolation between the k-points): 72 s on 16 vCPUs (AMD EPYC)."]}}